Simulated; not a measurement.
{"formula": "NaCu2ZrCl8", "space_group": "P-1", "property": "band gap", "method": {"name": "HSE06, without phonons or spin–orbit coupling", "program": "dft", "known_error": "In our tests on 44 magnetic insulators of 3d metals, HSE06 missed the measured gap, mostly an edge of absorption, by 0.7 eV on average, and was usually too wide."}, "notes": ["The least direct gap is taken within one spin.", "Coordinates of k are in the reciprocal axes of the conventional cell.", "The remaining notes are on the crystal's structure and ground state.", "r²SCAN binds monovalent Cu in halides too weakly against divalent Cu and the metal, by 0.3 to 0.5 eV for each Cu atom in our tests against measurement. So it makes the real CuCl, CuBr and CuI unstable, and halides with less Cu too stable.", "r²SCAN+rVV10 can choose the wrong magnetic order, or give one to a crystal that really has none."], "caution": "The crystal's structure or ground state is in some doubt; see the notes after the results.", "values": {"band_gap_eV": 0.92, "gap_type": "indirect", "valence_top_at": "zone-boundary point k = (0.5, −0.5, 0.5)", "conduction_bottom_at": "zone-boundary point k = (0, 0.5, 0)", "least_direct_gap_eV": 1.01, "least_direct_gap_at": "zone-boundary point k = (0, 0.5, 0)", "sizes_of_the_largest_moments_within_atomic_spheres_μB": {"Cu": 0.36}}, "structure": {"cell": {"a": 6.154, "b": 6.38, "c": 7.913, "alpha": 108.71, "beta": 89.26, "gamma": 103.22}, "sites": [["Na", "1a", 0, 0, 0], ["Cu", "2i", 0.5352, 0.3481, 0.8222], ["Zr", "1b", 0, 0, 0.5], ["Cl", "2i", 0.1014, 0.7413, 0.2112], ["Cl", "2i", 0.1123, 0.7784, 0.6675], ["Cl", "2i", 0.3856, 0.247, 0.5408], ["Cl", "2i", 0.4354, 0.2699, 0.0705]], "relaxed_in": "r²SCAN+rVV10", "starting_structure": "a calculated one from the Alexandria database"}, "ground_state": {"method": "r²SCAN+rVV10", "program": "dft", "energy_above_hull_meV_per_atom": 26, "band_gap_eV": 0.34, "magnetic_order": "ferromagnetic", "kind_of_order_is_decided_in_this_method": false}, "notes_on_the_results": {"notes": ["Both edges belong to the minority spin.", "The remaining notes are on the crystal's structure and ground state.", "The crystal's relaxation moved far from the starting structure.", "The crystal's strongest bonds, judged by their lengths, formed layers before its relaxation, and now form a three-dimensional network.", "The magnetic order is undecided, since the lowest states are too close to rank with confidence.", "The gap depends on the order: in r²SCAN+rVV10 and on the same k-points, another state, with opposed spins and no net moment, has a gap that is 0.10 eV wider."]}, "run_times": {"this_property": ["HSE06 single point with band energies, 2 runs (12 atoms, 32 k-points, bands at 4 k-points, spin-polarised): 31 to 61 s each on 16 vCPUs.", "PBEsol+U single point, 2 runs (12 atoms, 12 k-points, spin-polarised): 10 to 12 s each on 4 vCPUs (Intel Xeon).", "PBEsol+U search for the lowest filling of the orbitals (12 atoms, 12 k-points, spin-polarised, light settings): 86 s on 4 vCPUs (Intel Xeon).", "Together these used 32 vCPU-minutes."]}}